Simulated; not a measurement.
{"formula": "Cs2GdYO4", "space_group": "P-3m1", "property": "Bader charges", "method": {"name": "r²SCAN, with Bader's analysis of the density", "program": "our DFT code", "known_error": "In our tests on over 100 crystals, our DFT code's and VASP's mean charges of an element differed by 0.01 e in the median, and by about 0.3 e at most, in perchlorates, where our DFT code's match a calculation with all the electrons."}, "notes": ["Sites are numbered by element in the order of the structure's list, and are given only where an element's atoms differ by 0.05 e or more.", "A Bader charge is not an oxidation state: in a salt it's usually smaller, and in an alloy it also counts how the atoms share the space.", "Our own script averages the atoms' charges, and gives any maximum of the density on a bond between two like atoms of a non-metal or metalloid to those atoms.", "The remaining notes are on the crystal's structure and ground state.", "The gap in r²SCAN is typically 20 to 30% too narrow, by our tests.", "r²SCAN can choose the wrong magnetic order, or give one to a crystal that really has none."], "values": {"mean_charges_e": {"Cs": 0.78, "Gd": 2.08, "Y": 2.19, "O": -1.46}, "charges_of_unlike_sites_e": {"O1": -1.48, "O2": -1.43}, "mean_basin_volumes_Å3": {"Cs": 28.7, "Gd": 15.1, "Y": 13.2, "O": 16.1}}, "structure": {"cell": {"a": 3.561, "c": 13.677}, "sites": [["Cs", "2d", "1/3", "2/3", 0.2511], ["Gd", "1a", 0, 0, 0], ["Y", "1b", 0, 0, 0.5], ["O", "2d", "1/3", "2/3", 0.5815], ["O", "2d", "1/3", "2/3", 0.9158]], "relaxed_in": "r²SCAN", "starting_structure": "a calculated one from the Open Quantum Materials Database"}, "ground_state": {"method": "r²SCAN", "program": "our DFT code", "energy_above_hull_meV_per_atom": 2, "magnetic_order": "antiferromagnetic"}, "run_times": {"this_property": ["Our DFT code, r²SCAN single point with Bader charges (16 atoms, 144 k-points, spin-polarised): 96 s on 16 vCPUs (Intel Xeon)."]}}